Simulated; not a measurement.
{"formula": "TiIrGa2", "space_group": "Cmcm", "property": "relaxed structure and formation energy", "method": {"name": "r²SCAN", "program": "dft", "known_error": "On alloys and other crystals with few anions or none in our tests, it missed measured formation enthalpies by 0.05 eV per atom and volumes by 1.5% on average. Its competing phases and elements may have used any of our builds. Put on one zero, their energies agreed within 0.13 meV per atom in nine of ten, but about one magnetic run in fifty ended in another state."}, "notes": ["A learned potential took the relaxation's first steps, and DFT finished it. No distortion of lower symmetry was looked for, except any that an order of spins or orbitals brings, so the crystal may be unstable against one.", "The values with spin–orbit coupling rest on a further run, with no atom moved. All the others leave it out.", "The hull is built from a list of measured and predicted phases of these elements, in the same method. Most of those were relaxed by a learned potential and then loosely by DFT, which in a few left the potential's cell as it was.", "In our tests the cohesive energies of 22 transition metals missed by 0.4 eV per atom on average, and a compound carries its elements' errors in proportion.", "The states at the Fermi level are averaged over about 0.1 eV.", "The formation energy is relative to ω-Ti (lower in r²SCAN than its usual form), fcc Ir and α-Ga.", "Our list of phases has no other structure of this formula, so none was compared."], "values": {"formation_energy_eV_per_atom": -0.571, "energy_above_hull_meV_per_atom": 111, "cohesive_energy_eV_per_atom": 4.94, "band_gap_eV": 0.0, "states_at_fermi_level_per_eV_per_atom": 0.41, "unenhanced_sommerfeld_coefficient_mJ_per_K2_per_mol_of_atoms": 0.98, "density_g_per_cm3": 10.13, "volume_Å3_per_atom": 15.56, "magnetic_order": "none", "formation_energy_with_spin_orbit_eV_per_atom": -0.565, "band_gap_with_spin_orbit_eV": 0.0, "states_at_fermi_level_with_spin_orbit_per_eV_per_atom": 0.43, "dimensions_of_bonding": 3, "is_polar": false, "nearest_neighbours_Å": {"Ir–Ga": 2.49, "Ti–Ir": 2.65}, "neighbours": {"Ti": "3 Ir (1 at 2.65 and 2 at 2.92 Å) and 10 Ga (4 at 2.83, 2 at 3.00 and 4 at 3.18 Å)", "Ir": "6 Ga (2 at 2.49 and 4 at 2.53 Å) and 3 Ti (1 at 2.65 and 2 at 2.92 Å)", "Ga": "3 Ir (1 at 2.49 and 2 at 2.53 Å), 2 Ga at 2.51 and 2.63 Å and 5 Ti (2 at 2.83, 1 at 3.00 and 2 at 3.18 Å) [2 more Ga at 3.13 Å]"}, "shortest_distances_of_other_pairs_Å": {"Ti–Ti": 3.56, "Ir–Ir": 3.93}, "lowest_mixture_of_other_formulas": [{"formula": "TiIrGa", "space_group": "P-62m", "share_of_atoms": 0.574, "formation_energy_eV_per_atom": -0.865, "structure_is_from": "Alexandria"}, {"formula": "TiGa3", "space_group": "I4/mmm", "share_of_atoms": 0.235, "formation_energy_eV_per_atom": -0.397, "structure_is_from": "the Materials Project"}, {"formula": "Ir4Ga9", "space_group": "I4_1/acd", "share_of_atoms": 0.191, "formation_energy_eV_per_atom": -0.486, "structure_is_by_analogy": true}], "energy_above_that_mixture_meV_per_atom": 111}, "structure": {"cell": {"a": 4.145, "b": 9.428, "c": 6.37}, "sites": [["Ti", "4c", 0, 0.0842, 0.25], ["Ir", "4c", 0, 0.803, 0.25], ["Ga", "8f", 0, 0.3705, 0.0438]], "relaxed_in": "r²SCAN", "before_relaxation": {"source": "a guess, made by putting other elements into a known structure and scaling its cell", "space_group": "Cmcm", "cell": {"a": 4.159, "b": 9.488, "c": 6.353}, "sites": [["Ti", "4c", 0, 0.0852, 0.25], ["Ir", "4c", 0, 0.8, 0.25], ["Ga", "8f", 0, 0.3708, 0.0473]]}}, "notes_on_the_results": {"notes": ["No lower state came from starting with parallel or opposed spins."]}, "run_times": {"relaxation_and_ground_state": ["The learned potential PET-MAD, first guess at the structure, which DFT may not use (8 atoms): 15 s on 4 vCPUs (AMD EPYC).", "r²SCAN single point, 8 runs (8 atoms): from 8 s (300 k-points, light settings) to 22 s (300 k-points, spin-polarised, light settings) on 4 vCPUs (AMD EPYC), summing to 1.9 min.", "r²SCAN single point, 4 runs (16 atoms, spin-polarised, light settings): from 13 s (150 k-points) to 21 s (144 k-points) on 16 vCPUs (AMD EPYC), summing to 64 s.", "r²SCAN relaxation, 2 runs (8 atoms): 14 s (288 k-points, 6 steps) and 14 s (800 k-points, 5 steps) on 16 vCPUs (AMD EPYC).", "r²SCAN single point with band energies (8 atoms, 400 k-points, bands at 330 k-points): 11 s on 16 vCPUs (AMD EPYC).", "r²SCAN single point with density of states (8 atoms, 162 k-points, 1,296-point k-mesh for the density of states): 19 s on 4 vCPUs (AMD EPYC).", "r²SCAN+SOC single point with density of states (8 atoms, 162 k-points, 1,296-point k-mesh for the density of states): 21 s on 16 vCPUs (AMD EPYC).", "Together these used 43 vCPU-minutes."]}}